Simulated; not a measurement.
{"formula": "CrSnO4", "space_group": "I-4m2", "property": "electric field gradients and quadrupole couplings", "method": {"name": "r²SCAN+U (U = 1 eV on Cr)", "program": "dft", "known_error": "In our tests on 74 crystals, none a known magnet or with a U, 83 quadrupole couplings lay typically 10% from the measured ones, but small ones can be far off, and in four salts with nearly degenerate d orbitals Fe's Mössbauer splittings were mostly 1.6 to 3 times too large."}, "notes": ["The gradients are for atoms at rest. Vzz is the tensor's principal value of largest size. A coupling is the size of eQVzz/h, for the isotope's tabulated quadrupole moment Q (Stone, IAEA, INDC(NDS)-0833, 2021). A site's number counts its element's sites in the structure's order.", "Spin–orbit coupling is left out, which can move the gradients at and beside Sn. In our tests it moved some heavy elements' by next to nothing, and Bi's in Bi₂Se₃ by over half.", "The gradients are those of the magnetic state, whose order, uneven filling of the orbitals or slight distortion can give a site a gradient or an asymmetry that the structure's symmetry forbids. Where it makes a site's atoms differ, the largest is given. An NQR line leaves out the hyperfine field of that order, which would split it.", "The remaining notes are on the crystal's structure and ground state.", "r²SCAN+U can choose the wrong magnetic order, or give one to a crystal that really has none."], "caution": "Some of these results are doubtful; see the notes after them.", "structure": {"cell": {"a": 3.8, "c": 10.064}, "sites": [["Cr", "2a", 0, 0, 0], ["Sn", "2c", 0, 0.5, 0.25], ["O", "4e", 0, 0, 0.1927], ["O", "4f", 0, 0.5, 0.035]], "relaxed_in": "r²SCAN+U (U = 1 eV on Cr)", "starting_structure": "a calculated one from the Alexandria database"}, "values": {"sites": {"Cr": {"Vzz_1e21_V_per_m2": -9.12, "asymmetry": 0.0, "isotope": "53Cr", "quadrupole_coupling_size_MHz": 33.1, "highest_NQR_line_MHz": 16.5}, "Sn": {"Vzz_1e21_V_per_m2": 10.8, "asymmetry": 0.0}, "O1": {"Vzz_1e21_V_per_m2": -8.99, "asymmetry": 0.4, "Vzz_axis": "at right angles to c", "isotope": "17O", "quadrupole_coupling_size_MHz": 5.57, "highest_NQR_line_MHz": 1.62}, "O2": {"Vzz_1e21_V_per_m2": 4.76, "asymmetry": 0.17, "Vzz_axis": "at right angles to c (towards a neighbouring Cr)", "isotope": "17O", "quadrupole_coupling_size_MHz": 2.95, "highest_NQR_line_MHz": 0.879}}}, "ground_state": {"method": "r²SCAN+U", "program": "dft", "energy_above_hull_meV_per_atom": 162, "magnetic_order": "ferromagnetic", "kind_of_order_is_decided_in_this_method": false}, "notes_on_the_results": {"notes": ["By Löwdin's projections, O1's p orbital along the axis of Vzz holds 1.85 electrons, and the two across it 1.62 each on average; O2's p orbital along the axis of Vzz holds 1.57 electrons, and the two across it 1.67 each on average. These counts move charge from anions to cations, so they compare only between sites with like neighbours, and to about 0.03 electron. In our tests such counts followed large changes of a gradient, but not always those of about 10%.", "At Cr and Sn, a coarser mesh of k-points may change the gradient by up to a quarter, or by 0.04 × 10²¹ V/m² where it is small.", "The remaining notes are on the crystal's structure and ground state.", "Another structure of this formula, one from Alexandria in space group P2_1/c, lies 93 meV per atom below the crystal.", "The magnetic order is undecided, since the lowest states are too close to rank with confidence.", "The Cr ions lie on a symmetry axis and, by a rough count from the net moment, may have their d level partly filled, and no run started from a Jahn–Teller distortion that alternates from ion to ion. So r²SCAN+U could have missed a gap that needs such a distortion, or an order of the orbitals or charges.", "The electrons with a U may settle in several states, and this is the lowest that a search found in this cell.", "The crystal comes out as a metal with its U, which suits insulators: a U favours moments, and an order of charges or orbitals that would open a gap can be missed."]}, "run_times": {"this_property": ["r²SCAN+U single point with electric field gradients, 2 runs (6 atoms, spin-polarised): 42 s (3,087 k-points) and 46 s (5,400 k-points) on 16 vCPUs (Intel Xeon).", "r²SCAN+U single point (6 atoms, 1,200 k-points, spin-polarised): 41 s on 4 vCPUs (Intel Xeon).", "Together these used 26 vCPU-minutes."]}}